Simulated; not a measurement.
{"formula": "MnPd5Cu6", "space_group": "Immm", "property": "altermagnetism and spin splitting", "method": {"name": "r²SCAN", "program": "dft", "known_error": "Its classing of a given order agreed with a second analysis for all 137 antiferromagnets in our tests, so it is as sure as the calculated order and structure."}, "notes": ["The remaining notes are on the crystal's structure and ground state.", "r²SCAN can give a metal moments that are too large, or that the real one lacks, and can choose the wrong order."], "structure": {"cell": {"a": 3.945, "b": 6.823, "c": 11.833}, "sites": [["Mn", "2a", 0, 0, 0], ["Pd", "2d", 0.5, 0, 0.5], ["Pd", "4i", 0, 0, 0.3305], ["Pd", "4j", 0.5, 0, 0.1591], ["Cu", "4h", 0, 0.2423, 0.5], ["Cu", "8l", 0, 0.2537, 0.1677]], "relaxed_in": "r²SCAN", "starting_structure": "a calculated one from the Alexandria database"}, "values": {"is_altermagnet": false, "largest_spin_moment_within_a_sphere_μB": 4.12}, "ground_state": {"method": "r²SCAN", "program": "dft", "energy_above_hull_meV_per_atom": 44, "magnetic_order": "antiferromagnetic"}, "notes_on_the_results": {"notes": ["In the calculated order, spins are parallel out to 6.82 Å, and opposed in all of the Mn–Mn pairs at 7.11 Å and in none at 7.88 Å. The real crystal's pattern can be another.", "It isn't an altermagnet, since a translation takes one spin's atoms to the other's, which makes the two spins' bands the same at every k-point. None of the orders that were searched is one."]}}